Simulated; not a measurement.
{"step": "Hf(N(CH3)2)3Cp(NH)* → Hf(N(CH3)2)3(Cp)* + NH*", "abbreviations": {"Cp": "cyclopentadienyl, C5H5"}, "face": "HfN(100)", "about": "Part of a network of reactions for the thermal atomic layer deposition of HfN on itself. The slab was cut from the crystal at rev-vdW-DF2's lattice (a = 4.529 Å), and is 6.9 Å thick, with its lowest 50% of atoms held and Hf and N outermost. In rev-vdW-DF2 it had the lowest surface energy of 6 endings with the film's own formula, of 6 low-index faces that aren't polar, each in its smallest cell. In rev-vdW-DF2's tests of this slab with Cl, CO and an adatom, a finer k-mesh than the energies' moved an energy of adsorption by up to 0.02 eV (1.1%), a wider cell (where the site was the same) by 0.01 eV (0.6%), and more held layers by 0.07 eV (3.0%), where the percentages are of those energies' mean size. Its low work function can bring the program's warning of density in the vacuum, but 7.5 Å more vacuum moved the energies of NH₃, NH₂ and Br by at most 0.001 eV (0.1% of their binding). Vibrations are taken on a rigid slab, so by the reduced mass the stretch of a bond to one of its N, other than H's, can be a quarter or more too low.", "method": "Plane-wave PAW DFT in our DFT code. rev-vdW-DF2 made the structures and vibrations, from starts that learned potentials proposed, and r²SCAN+rVV10, optB88-vdW and RPBE are single points on those structures. optB88-vdW is close kin to rev-vdW-DF2, so their agreement shows little, and RPBE has no dispersion, so it binds large fragments too weakly. A star marks what is adsorbed. Each fragment is alone in its cell on a clean face, where a film that grows is crowded and rough. Energies are electronic, with no zero-point energy unless they say so. The slab is Hf60N60, with its lowest 60 atoms held, in a cell of 1.54 nm² by 27.5 Å, with a dipole correction. Its k-mesh is 2×2 shifted for structures and 3×3 shifted for energies, which are extrapolated from a Gaussian smearing of 0.2 eV. Each energy had a search for lower electronic states. rev-vdW-DF2's also tested for a magnet, and the other methods have spin only where it found one. Wavenumbers are with the slab held still, so by the reduced mass the stretch of a bond to one of its atoms is too low, by up to about half where that atom is much the lighter. Reactants and products are each at their lowest found, and apart, from runs that aren't among those timed here. For a metal complex that any cycle doses, a whole silane, H2, O2, O3 and N2O, that is only among the forms in which it lands from the gas. Atoms count as bonded within 1.22 times the sum of their covalent radii plus 0.1 Å, and hollows of different stacking aren't told apart.", "search": "The learned potential PET-MAD began 36 scans and 80 guesses with the bonds half made, and refined the lowest, which it also tried at 24 other places. Another learned potential climbed from 32 copies of the lowest tops. DFT tried 2 of the lowest paths, and a lower one may exist. Moves between sites and conformers are taken to be faster than the step. One calculator jumped between all these structures, which is the likely cause of any warning on its trajectory's energy.", "known_errors": ["Against 15 barriers of small molecules on Ru, Rh, Ir and NiAl, derived from measurements (three are those of functionals that match molecular beams, one of them RPBE), the mean absolute error was 0.41 eV (46% of the mean size) in rev-vdW-DF2, 0.50 (55%) in r²SCAN+rVV10, 0.35 (39%) in optB88-vdW and 0.16 (18%) in RPBE. On average rev-vdW-DF2 put the 7 from the gas 0.56 eV (77%) too low, the 5 splittings on the surface 0.29 eV (31%) too low and the 3 recombinations 0.28 eV (22%) too high. In rev-vdW-DF2, 29 differences between them of over 0.2 eV (0.87 on average) were 58% off, and 86% had the right sign. So rev-vdW-DF2 missed our pass mark (0.2 eV and 25%, with differences under 50% off and 85% right in sign). RPBE met it. Trends between faces are barely tested. No measured case had a halogen, a precursor or a large ligand, or was on Mo or a silicide.", "In all 26 whole reactions that were checked against tabulated enthalpies (of metal halides, carbonyls and RuO₄), all four methods put the way from the gaseous precursor to the film too far uphill, by a mean 1.6 to 1.9 eV a molecule (47% to 57% of the mean size). Their spread doesn't show this error, and how it's shared among the steps is unknown.", "A random 162 steps were searched again on PET-MAD alone, about three times as hard and from another seed. In rev-vdW-DF2 its top was over 0.1 eV lower (about 14% of a typical barrier) in 24, and that much higher in 11. Only 10 of the lower ones were converged saddles that lead to the products, and those were at most 0.5 eV lower.", "As a test of the program alone, VASP made r²SCAN+rVV10 single points on the same structures for 1099 steps of smaller fragments without spin. Its barriers differed from our DFT code's by a mean 0.004 eV (0.6% of their mean size), and by at most 0.03."], "outcome": "The top is a saddle that was converged on DFT's forces, with a negative curvature along its mode. DFT relaxations from its two sides gave the structures before and after it. Those could stop at 0.05 eV/Å, so either may be a shelf and no true minimum.", "top_above_the_reactants_eV": {"rev-vdW-DF2": 3.2, "r²SCAN+rVV10": 3.46, "optB88-vdW": 3.21, "RPBE": 2.61, "range": "0.85 eV, 27% of their mean size (0.26 eV without RPBE)"}, "reaction_energy_eV": {"rev-vdW-DF2": 2.07, "r²SCAN+rVV10": 2.18, "optB88-vdW": 2.03, "RPBE": 1.81, "range": "0.37 eV, 18% of their mean size (0.15 eV without RPBE)", "signs": "agree"}, "rates": {"about": "By transition-state theory, at kT/h over the highest in free energy of the top and the two sides, with no tunnelling, diffusion or count of equivalent paths. Where two fragments meet, a constant is per site, and is to be multiplied by both coverages. The adsorbate's atoms vibrate harmonically on a rigid slab, with imaginary modes and those under 50 cm⁻¹ raised to that, which understates the entropy of what is loosely bound.", "°C": [200, 300, 400], "forward": {"rev-vdW-DF2_zero_point_change_to_the_top_eV": -0.03, "rev-vdW-DF2_prefactor_over_the_top_at_300_°C_per_s": "9.1e+12", "log10_rate_constant_per_s": {"rev-vdW-DF2": [-20.9, -15.0, -10.8], "r²SCAN+rVV10": [-23.6, -17.2, -12.7], "optB88-vdW": [-21.0, -15.0, -10.8], "RPBE": [-14.6, -9.7, -6.3], "range": [9.0, 7.5, 6.4], "range_without_RPBE": [2.7, 2.2, 1.9]}}, "backward": {"rev-vdW-DF2_zero_point_change_to_the_top_eV": 0.0, "rev-vdW-DF2_prefactor_over_the_top_at_300_°C_per_s": "1.3e+12", "log10_rate_constant_per_s": {"rev-vdW-DF2": [0.2, 2.2, 3.7], "r²SCAN+rVV10": [-1.4, 0.9, 2.6], "optB88-vdW": [-0.4, 1.8, 3.3], "RPBE": [3.7, 5.2, 6.2], "range": [5.1, 4.3, 3.6], "range_without_RPBE": [1.6, 1.3, 1.1]}}}, "in_rev-vdW-DF2": {"apart": {"Hf(N(CH3)2)3Cp(NH)*": "Hf to 4 Hf and 1 N; N to 1 Hf (×4)", "Hf(N(CH3)2)3(Cp)*": "Hf to 4 Hf and 1 N; N to 1 Hf (×3)", "NH*": "N to 1 Hf"}, "along_the_path": {"before": {"eV_against_the_top_on_the_structures_mesh": -0.43, "parting_Hf1–N39_Å": 2.21, "bonded": "Hf to 1 Hf; N to 1 Hf (×3); C to 1 Hf"}, "top": {"eV_against_the_top_on_the_structures_mesh": 0.0, "parting_Hf1–N39_Å": 3.2, "bonded": "Hf to 2 Hf; N to 1 Hf (×3); C to 1 Hf; H to 1 Hf"}, "after": {"eV_against_the_top_on_the_structures_mesh": -0.31, "parting_Hf1–N39_Å": 4.81, "bonded": "Hf to 2 Hf; N to 1 Hf (×3)"}}, "at_the_top": {"bonds_to_the_slab_Å": {"Hf1–Hf(s)": [3.64, 3.73], "N6–Hf(s)": [2.48], "C7–Hf(s)": [2.77], "H8–Hf(s)": [2.32], "N15–Hf(s)": [2.52], "N39–Hf(s)": [1.94]}, "own_bonds_Å": {"Hf1–N6": 2.26, "C2–N6": 1.48, "N6–C7": 1.48, "Hf1–N15": 2.28, "C11–N15": 1.48, "N15–C16": 1.47, "Hf1–N24": 2.06, "C20–N24": 1.45, "N24–C25": 1.45, "Hf1–C29": 2.59, "Hf1–C31": 2.59, "C29–C31": 1.41, "Hf1–C33": 2.56, "C31–C33": 1.42, "Hf1–C35": 2.55, "C33–C35": 1.41, "Hf1–C37": 2.55, "C29–C37": 1.42, "C35–C37": 1.41}, "bader_charge_e": -1.43, "bader_charges_e": {"Hf1": 2.18, "C2": 0.3, "N6": -1.19, "C7": 0.17, "C11": 0.27, "N15": -1.2, "C16": 0.33, "C20": 0.34, "N24": -1.15, "C25": 0.34, "C29": -0.14, "C31": -0.16, "C33": -0.15, "C35": -0.12, "C37": -0.16, "N39": -1.4}, "work_function_eV": {"clean": 2.87, "with_it": 2.44}, "d_band_centre_of_the_bonded_atoms_when_clean_eV": 1.44, "largest_move_of_a_slab_atom_Å": 0.48, "wavenumbers_cm-1": "81i 42 50 66 69 79 92 115 132 144 152 170 174 193 194 210 212 221 233 236 245 249 254 273 299 304 310 323 341 368 379 401 425 429 450 470 513 524 531 540 589 596 673 757 791 804 833 840 866 883 889 894 943 1000 1011 1017 1032 1043 1045 1060 1062 1066 1070 1076 1084 1097 1107 1112 1123 1139 1177 1201 1228 1256 1351 1356 1374 1377 1383 1384 1389 1413 1415 1420 1422 1428 1433 1436 1438 1442 1446 1448 1453 1461 1467 1479 2673 2689 2754 2824 2832 2844 2850 2869 2870 2877 2882 2904 2908 2958 2975 3017 3027 3066 3084 3112 3145 3169 3174 3486", "structure_Å": "Hf1 0.00 0.00 3.36; C2 3.27 0.34 2.84; H3 3.52 0.07 3.89; H4 4.12 -0.04 2.23; H5 3.25 1.43 2.75; N6 2.02 -0.30 2.38; C7 2.28 -1.75 2.48; H8 3.24 -2.01 1.94; H9 2.50 -2.06 3.52; H10 1.39 -2.35 2.17; C11 -2.92 -1.22 2.86; H12 -2.38 -2.15 2.66; H13 -3.88 -1.23 2.29; H14 -3.24 -1.16 3.92; N15 -2.11 -0.04 2.49; C16 -3.03 1.07 2.76; H17 -3.97 0.93 2.19; H18 -3.31 1.12 3.82; H19 -2.63 2.06 2.47; C20 -0.80 -2.27 5.39; H21 -0.37 -3.29 5.50; H22 -1.65 -2.33 4.71; H23 -1.17 -1.97 6.39; N24 0.21 -1.33 4.91; C25 1.32 -1.32 5.85; H26 2.13 -0.65 5.52; H27 1.76 -2.33 5.94; H28 1.01 -1.01 6.87; C29 -0.38 2.56 3.38; H30 -0.93 3.05 2.58; C31 1.01 2.38 3.40; H32 1.70 2.68 2.61; C33 1.36 1.76 4.63; H34 2.36 1.51 4.96; C35 0.17 1.56 5.37; H36 0.09 1.11 6.35; C37 -0.91 2.04 4.59; H38 -1.95 2.05 4.90; N39 -0.52 -2.95 2.23; H40 -0.40 -3.31 3.18; Hf(s) -1.49 -0.25 0.05; Hf(s) 1.65 0.45 0.04; Hf(s) 2.45 -2.63 -0.15; Hf(s) -0.67 -3.35 0.34"}}, "notes": ["Whatever has over nine atoms other than H is in a wider cell than the rest. Each energy is taken against its own cell's clean slab."], "run_times": ["a search for a fragment's poses with the learned potential PET-MAD (160 atoms): 2,202 s on 16 vCPUs (Intel Xeon).", "a search for a step's saddles with the learned potential PET-MAD (160 atoms): 7,204 s on 16 vCPUs (AMD EPYC).", "rev-vdW-DF2 search for a saddle and its ends in our DFT code, with the learned potential PET-MAD choosing the steps, 2 runs (160 atoms): 1,955 to 3,088 s each on 16 vCPUs (AMD EPYC, Intel Xeon).", "rev-vdW-DF2 relaxation of a slab in our DFT code (120 atoms): 125 s on 16 vCPUs (AMD EPYC).", "a run of our DFT code that needed more memory, 2 runs (120 to 160 atoms): 340 to 345 s each on 16 vCPUs (AMD EPYC).", "rev-vdW-DF2 single point on a slab in our DFT code, with a search for lower electronic states, 2 runs (120 to 160 atoms): 839 to 1,102 s each on 32 vCPUs (AMD EPYC, Intel Xeon).", "r²SCAN+rVV10 single point on a slab in our DFT code, with a search for lower electronic states, 2 runs (120 to 160 atoms): 994 to 1,376 s each on 16 vCPUs (Intel Xeon).", "optB88-vdW single point on a slab in our DFT code, with a search for lower electronic states, 2 runs (120 to 160 atoms): 195 to 323 s each on 16 vCPUs (Intel Xeon).", "RPBE single point on a slab in our DFT code, with a search for lower electronic states, 2 runs (120 to 160 atoms): 226 to 247 s each on 16 vCPUs (Intel Xeon).", "rev-vdW-DF2 single point on a slab in our DFT code, with a search for lower electronic states (120 atoms): 122 s on 16 vCPUs (AMD EPYC).", "searches for saddles and their ends with a learned potential, and not DFT (160 atoms): 34 s on one shared H100.", "rev-vdW-DF2 force constants of an adsorbate by finite differences in our DFT code, 7 runs (160 atoms): 1,601 to 4,189 s each on 16 vCPUs (AMD EPYC, Intel Xeon)."]}